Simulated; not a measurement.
{"property": "capture of carriers at a defect's level", "host": "monoclinic HfO₂", "formula": "HfO2", "space_group": "P2_1/c", "defect": "an interstitial Ta", "symbol": "Ta_i", "level": "(+5/+4)", "series": ["Capture at the levels of Ta_i in monoclinic HfO₂", "Capture at the (+5/+4) level of Ta_i in monoclinic HfO₂, alone and with a neighbouring defect", "Capture at the (+5/+4) level of interstitials in monoclinic HfO₂", "Capture at the (+5/+4) level of interstitial Ta, in several hosts"], "method": "Every value is calculated by DFT, and not measured, in our plane-wave PAW DFT code. Each is under its method's name: the screened hybrid HSE06; DD-r²SCAN, which is r²SCAN with a share of 1/ε∞ = 0.22 of unscreened exact exchange; the middle-range hybrid HISS; or plain r²SCAN, whose gap is too narrow. The cell has 144 sites, on r²SCAN's lattice, with one mean-value k-point and smooth cutoffs centred on 510 eV (HSE06 and HISS) and 540 eV (DD-r²SCAN and r²SCAN). Each charge's start came from a search of many sites, shapes and spins in r²SCAN and HSE06. HSE06 relaxed those starts. To find two states that a downhill path joins, one charge's structure is then given the other charge and relaxed. Each method relaxed both states at those spins, and followed each along the line through the minima, with closed shells kept unpolarised. Lower electronic states were searched for at both minima's structures, and not at the other points. The points take a looser SCF tolerance than the default, which moved a test's energy by under 0.2 meV. Where the carrier leaves its orbital on the defect, the difference of the two curves is extended as a straight line. Levels have Kumagai and Oba's correction (Phys. Rev. B 89, 195205), and count from that method's own band edges. The ions beyond the cell are added, as a second vibration that a point charge displaces, to the relaxation energies, Huang–Rhys factors, light, barriers and cross-sections. Cross-sections follow Alkauskas, Yan and Van de Walle (Phys. Rev. B 90, 075202), on each method's anharmonic curves. All take HSE06's electron–phonon coupling with the bands within 26 meV of the edge, uncorrected for the cell's charge, and a point charge's Sommerfeld factor at HSE06's harmonic mean mass. That analysis is by our own code. There is no spin–orbit coupling, dispersion term, vibrational entropy or narrowing of the gap by vibrations.", "lab_check": {"result": "This kind missed most of the marks that were set before it was compared with measurements. Only its levels passed. The figures are HSE06's, mostly for Si, Ge and GaN, and no gate oxide or silicon nitride was checked.", "levels": "Passed in HSE06 and DD-r²SCAN, and missed in the other two. 55 of 57 were found, and missed by 0.13 eV on average (10% of the gap), and by up to 0.67. DD-r²SCAN's missed by 0.13, HISS's by 0.18 and r²SCAN's by 0.28. Differences within a host missed by 0.14 eV, which is 90% of their mean size, though those over 0.2 eV had the right sign in 93% of pairs. The only three in oxides (Ga₂O₃ and ZnO) were all about 0.4 eV too shallow (34 to 71% of their depth). HSE06's gaps of GaN and AlN are 8% too narrow, and the other hybrids' 5 to 16% too wide. Oxides' gaps may be further off.", "relaxation_energies": "Missed. 20 were too large by 0.17 eV on average (53% of the measured mean), as an offset and not a factor, and the other hybrids' were larger still. In GaN about 0.07 eV of that comes from how the measured ones are defined. Changes within a host were good to 28%, and those over 0.1 eV had the right sign in 96% of pairs. Ten phonon energies were 37% too low, largely as they leave out the ions beyond the cell.", "light": "Missed. All 16 energies were too low, by 0.45 eV on average (17%; DD-r²SCAN's missed by 12% and HISS's by 11%) and by up to 1.3 in ZnO, though changes over 0.2 eV within a host all had the right sign. Ten widths in GaN were within 11% on average, but their order was unreliable.", "cross_sections": "Missed badly. 30 of 44 got a value. The 16 that release under three times their relaxation energy were off by a median factor of 10, and by up to 10⁵. The other 14 were off by a median factor of about 6,000, and by up to 10¹⁰ or more, nearly all too low, as were all 7 at attractive centres.", "barriers": "Missed. The cross-sections' own had a value for only 11, which missed by 0.02 eV on average, or as much as their size. Of the 16 classical barriers on the curves, 8 were under 0.1 eV, and the rest were 0.12 to 2.3 eV. So a high barrier or a small cross-section here doesn't show that the real capture is slow."}, "known_error": "A random sample, of 69 levels of 25 defects, was repeated in HSE06 in a cell about twice as large, at one k-point. In gaps over 2 eV the levels moved by 0.3% of the gap on average, the relaxation energies by 1.5% of their mean and the barriers by 5% of theirs. In narrower gaps those were 1.3%, 7% and 27%, the last mostly in a few cases. Cross-sections typically moved under twofold, but at worst by over 10⁵ (in Ge). By the later, fuller set of those repeats, about one in nine distances between the minima, and one in seven Huang–Rhys factors, moved by 10% or more. Searching 26 crossings in all coordinates changed their barriers by about 20% of their mean, and lowered 5 by over 0.1 eV. In a small cell, VASP's HSE06 repeated 172 sums of the two relaxation energies to 0.3% of their mean in the wider gaps, and to 0.5% in the narrower. In one more it ended in another electronic state, and was 55% higher. A barrier that rests on an extended curve is rough. Searching 47 defects again, with three times the random moves, found a state that was over 0.1 eV lower at 5 of their 154 stable charges (3%), all in oxides.", "definitions": "Q is the mass-weighted distance along the straight line from the higher charge's minimum (x = 0) to the lower's (x = 1). A charge's relaxation energy is its energy at the other's structure above its own minimum. Its phonon energy is from the cell's curvature along Q about that minimum, and its Huang–Rhys factor counts the phonons in its relaxation. A barrier on the curves is the least classical energy at which the two states meet, with the carrier at its band's edge. Tunnelling or a crossing off the line can make a real activation energy far lower, and a repulsive centre's field adds to it. Marcus's is (released − λ)²/4λ, for the mean relaxation energy λ, where the two are within twofold. A capture is inverted if it releases more than the final charge's relaxation energy. Light's energies are vertical ones, between the level and that band's edge. They're given where they lie in the gap and both charges keep the carrier on the defect, and don't show that it glows. A width is at half height, for a Gaussian. It takes one vibration along the line for all those in the cell, and so is narrower than they would give wherever soft and stiff ones both take part. A cross-section is for direct capture by many phonons alone, into one final structure, and is the coefficient over √(3kT/m), with the density-of-states mass. It leaves out capture through excited or hydrogen-like states, other vibrations, Auger capture and light, so a real one can be far larger. The carrier is taken to be in its band, though many oxides trap holes by themselves. A host's atom between the sites, with an empty site beside it, has sometimes just swung aside by about 1 Å, with its bonds whole. A small v is a vacancy.", "notes_with_values_in_HSE06_unless_they_name_another_method": ["In this host HSE06 traps a hole with no defect, about 0.11 eV from its band's edge. So a defect binds one only by as much as its level is deeper than that.", "Some of these results are doubtful; see the notes after them."], "band_gap_eV": {"HSE06": 5.72, "DD-r²SCAN": 6.58, "HISS": 6.58, "r²SCAN": 4.59}, "level_above_valence_band_eV": {"HSE06": 2.21, "DD-r²SCAN": 2.59, "HISS": 2.68, "r²SCAN": 1.5}, "distance_between_the_minima_u½Å": {"HSE06": 2.12, "DD-r²SCAN": 2.13, "HISS": 2.16, "r²SCAN": 2.06}, "longest_move_of_an_atom_Å": {"HSE06": 0.1, "DD-r²SCAN": 0.1, "HISS": 0.1, "r²SCAN": 0.1}, "part_of_each_relaxation_energy_from_ions_beyond_the_cell_eV": 0.28, "states": [{"charge": 5, "net_spin_μB": 0, "structure_in_HSE06": "One Ta lies between the sites, with 7 O at 1.91 to 2.27 Å and 1 Hf at 2.68 Å. Of the host's other atoms, these have drawn apart: Hf–O from 2.25 to 2.96 Å.", "relaxation_energy_eV": {"HSE06": 0.93, "DD-r²SCAN": 0.97, "HISS": 1.0, "r²SCAN": 0.87}, "phonon_energy_meV": {"HSE06": 35, "DD-r²SCAN": 36, "HISS": 36, "r²SCAN": 34}, "Huang_Rhys_factor": {"HSE06": 22.0, "DD-r²SCAN": 23.0, "HISS": 23.0, "r²SCAN": 21.0}}, {"charge": 4, "net_spin_μB": 1, "structure_in_HSE06": "One Ta lies between the sites, with 7 O at 1.96 to 2.29 Å and 1 Hf at 2.57 Å. Of the host's other atoms, these have drawn apart: Hf–O from 2.25 to 2.93 Å.", "relaxation_energy_eV": {"HSE06": 0.95, "DD-r²SCAN": 1.0, "HISS": 1.03, "r²SCAN": 0.9}, "phonon_energy_meV": {"HSE06": 35, "DD-r²SCAN": 36, "HISS": 37, "r²SCAN": 35}, "Huang_Rhys_factor": {"HSE06": 22.0, "DD-r²SCAN": 23.0, "HISS": 24.0, "r²SCAN": 21.0}}], "electron_capture": {"reaction": "Ta_i(+5) + e⁻ → Ta_i(+4)", "centre": "attractive", "energy_released_eV": {"HSE06": 3.51, "DD-r²SCAN": 3.99, "HISS": 3.89, "r²SCAN": 3.08}, "barrier_rests_on_an_extended_curve_in": "HSE06, DD-r²SCAN and r²SCAN", "Marcus's_barrier_eV": {"HSE06": 1.76, "DD-r²SCAN": 2.3, "HISS": 2.05, "r²SCAN": 1.37}, "emitted_light_eV": {"HSE06": 2.56, "DD-r²SCAN": 3.0, "HISS": 2.87, "r²SCAN": 2.19}, "its_width_at_0_K_eV": {"HSE06": 0.51, "DD-r²SCAN": 0.52, "HISS": 0.53, "r²SCAN": 0.5}, "absorbed_light_that_frees_the_carrier_eV": {"HSE06": 4.44, "DD-r²SCAN": 4.96, "HISS": 4.89, "r²SCAN": 3.95}, "doubts_on_the_cross_section": "In HSE06 the capture releases over three times its relaxation energy, where one vibration gives far too little, and other routes usually take over. An attractive centre often captures much faster through its hydrogen-like states.", "direct_multiphonon_cross_section_at_300_K_cm²": {"HSE06": "under 1e-24", "DD-r²SCAN": "under 1e-24", "HISS": "under 1e-24", "r²SCAN": "under 1e-24"}, "in_HSE06": {"coupling_eV_per_u½Å": 0.0087, "coupling_taken_at": "Ta_i(+4)", "Sommerfeld_factor_at_300_K": 52.0}}, "hole_capture": {"reaction": "Ta_i(+4) + h⁺ → Ta_i(+5)", "centre": "repulsive", "energy_released_eV": {"HSE06": 2.21, "DD-r²SCAN": 2.59, "HISS": 2.68, "r²SCAN": 1.5}, "Marcus's_barrier_eV": {"HSE06": 0.43, "DD-r²SCAN": 0.65, "HISS": 0.69, "r²SCAN": 0.11}, "emitted_light_eV": {"HSE06": 1.28, "DD-r²SCAN": 1.62, "HISS": 1.68, "r²SCAN": 0.63}, "its_width_at_0_K_eV": {"HSE06": 0.5, "DD-r²SCAN": 0.51, "HISS": 0.52, "r²SCAN": 0.49}, "absorbed_light_that_frees_the_carrier_eV": {"HSE06": 3.16, "DD-r²SCAN": 3.58, "HISS": 3.71, "r²SCAN": 2.4}, "doubts_on_the_cross_section": "A point charge overstates the repulsion of so heavy or weakly screened a carrier.", "direct_multiphonon_cross_section_at_300_K_cm²": {"HSE06": "under 1e-24", "DD-r²SCAN": "under 1e-24", "HISS": "under 1e-24", "r²SCAN": "under 1e-24"}, "in_HSE06": {"coupling_eV_per_u½Å": 0.0089, "coupling_taken_at": "Ta_i(+5)", "Sommerfeld_factor_at_300_K": 8.4e-10}}, "agreement_between_methods": {"the_level_lies": {"in the gap's lower half": "HSE06, DD-r²SCAN, HISS and r²SCAN"}, "the_lower_barrier_on_the_curves_is": {"the hole's": "HSE06, DD-r²SCAN, HISS and r²SCAN"}, "the_electron's_capture_is": {"inverted": "HSE06, DD-r²SCAN, HISS and r²SCAN"}, "the_hole's_capture_is": {"inverted": "HSE06, DD-r²SCAN, HISS and r²SCAN"}, "range_of_λ_among_the_hybrids_as_percent_of_its_mean": 8}, "atoms_in_HSE06": {"orbital_that_takes_the_carrier": "By Löwdin's projections at x = 0.5 and one k-point, which can make like atoms differ, it has 46% on Ta1 (mostly d) and 20% on Hf1 (mostly d), and 1% on the half of the atoms that is furthest from the defect.", "bonds_and_near_distances_that_change_most_Å_from_+5_to_+4": ["Hf1–Ta1 2.677 → 2.566", "O7–Hf3 2.673 → 2.576", "Hf2–O3 2.630 → 2.549", "O7–Hf1 2.399 → 2.325", "Hf1–O5 2.252 → 2.190", "O4–Ta1 1.992 → 2.051"], "columns": "atom | place at x = 0, in Å from the defect's middle | move to x = 1, in Å | moments at x = 0 and 1, in μB | Bader charges likewise", "nearest_atoms": ["Ta1 | 0.00 0.00 0.00 | 0.04 0.01 0.00 | 0.00 0.49 | 2.91 2.58", "O1 | -1.17 -1.42 0.52 | -0.01 -0.03 -0.02 | 0.00 0.03 | -1.31 -1.33", "O2 | -0.69 1.08 1.44 | -0.01 0.05 0.01 | 0.00 0.03 | -1.31 -1.34", "O3 | 1.51 -1.11 -0.64 | 0.06 -0.05 0.06 | 0.00 0.03 | -1.34 -1.37", "O4 | -0.24 1.70 -1.01 | -0.01 0.07 0.00 | 0.00 0.03 | -1.31 -1.34", "O5 | -0.68 -0.57 -1.85 | 0.01 -0.01 -0.04 | 0.00 0.01 | -1.35 -1.36", "O6 | 0.99 -0.88 1.77 | 0.00 0.00 0.03 | 0.00 0.00 | -1.39 -1.40", "O7 | 1.88 1.26 -0.13 | 0.05 0.03 -0.04 | 0.00 0.01 | -1.39 -1.40", "Hf1 | 1.27 0.45 -2.31 | -0.04 0.00 0.08 | 0.00 0.21 | 2.65 2.55", "Hf2 | 2.91 0.03 1.28 | -0.01 -0.01 -0.03 | 0.00 0.01 | 2.76 2.75", "Hf3 | 3.32 3.10 -1.42 | -0.03 -0.03 0.00 | 0.00 0.01 | 2.76 2.76"]}, "curves_in_HSE06": {"columns": "x | Q in u½Å | the cell's energy in eV above its own minimum, of Ta_i(+5) | of Ta_i(+4). Brackets mark a point that the curve leaves out, as one charge's electrons are changing their state there or before it, and a dash one that wasn't obtained.", "points": ["-2.00 | -4.23 | 2.601 | –", "-1.47 | -3.11 | 1.401 | (3.848)", "-0.96 | -2.04 | 0.601 | 2.501", "-0.47 | -0.99 | 0.141 | 1.417", "0.00 | 0.00 | 0.000 | 0.665", "0.25 | 0.53 | 0.041 | 0.376", "0.50 | 1.06 | 0.162 | 0.168", "0.75 | 1.59 | 0.363 | 0.042", "1.00 | 2.12 | 0.644 | 0.000", "1.46 | 3.08 | 1.359 | 0.142", "1.94 | 4.10 | 2.393 | 0.602", "2.43 | 5.14 | 3.729 | 1.402", "2.94 | 6.23 | 5.413 | 2.602"]}, "host_crystal": {"primitive_cell_Å": ["5.1136 0.0000 -0.0068", "0.0000 5.1816 0.0000", "-0.8647 0.0000 5.2237"], "supercell_matrix": [[-1, 2, -1], [1, 2, 1], [2, -1, -1]], "nearest_image_Å": 12.4, "means_over_directions_in_r²SCAN": {"optical_permittivity": 4.55, "static_permittivity": 17.6, "mean_longitudinal_optical_phonon_meV": 83}, "masses_of_one_band_and_valley_in_HSE06": {"electron": {"density_of_states": 1.6, "harmonic_mean": 1.3}, "hole": {"density_of_states": 3.1, "harmonic_mean": 2.7}}}, "notes_on_the_results": {"notes_with_values_in_HSE06_unless_they_name_another_method": ["The search for starts, in HSE06 or r²SCAN, met a state a little under its own lowest Ta_i(+5), at this charge or another, in which the host had rearranged further or another defect had formed. That state wasn't taken as a start.", "In HSE06, DD-r²SCAN, HISS and r²SCAN the charge correction of Ta_i(+5) is large or fits poorly, so the level is less sure.", "In HSE06, DD-r²SCAN and HISS the charge correction of Ta_i(+4) is large or fits poorly, so the level is less sure."]}, "run_times": ["HSE06 relaxation and search for lower electronic states in our DFT code, 3 runs (145 atoms): 30 to 33 s each on one H100.", "HSE06 in our DFT code: both charges' relaxations, the points of both curves, and the searches for lower electronic states (145 atoms): 228 s on one H100.", "HSE06 relaxation of the perfect supercell, and band edges in the primitive cell, in our DFT code (144 atoms): 19 s on one H200.", "HSE06 electron–phonon couplings with the band edges in our DFT code (145 atoms): 165 s on one H100.", "DD-r²SCAN in our DFT code: both charges' relaxations, the points of both curves, and the searches for lower electronic states (145 atoms): 298 s on one H100.", "DD-r²SCAN relaxation of the perfect supercell, and band edges in the primitive cell, in our DFT code (144 atoms): 17 s on one H200.", "HISS in our DFT code: both charges' relaxations, the points of both curves, and the searches for lower electronic states (145 atoms): 311 s on one H100.", "HISS relaxation of the perfect supercell, and band edges in the primitive cell, in our DFT code (144 atoms): 49 s on one H200.", "r²SCAN in our DFT code: both charges' relaxations, the points of both curves, and the searches for lower electronic states (145 atoms): 1,377 s on 32 vCPUs (AMD EPYC).", "r²SCAN relaxation of the perfect supercell, and band edges in the primitive cell, in our DFT code (144 atoms): 20 s on 32 vCPUs (AMD EPYC)."]}